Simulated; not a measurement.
{"formula": "Rb2OsF6", "space_group": "P-3m1", "property": "altermagnetism and spin splitting", "method": {"name": "r²SCAN", "program": "dft", "known_error": "Its classing of a given order agreed with a second analysis for all 137 antiferromagnets in our tests, so it is as sure as the calculated order and structure."}, "notes": ["These values belong to the calculated collinear order, which may well not be the real one, and another order would have others.", "The values leave out spin–orbit coupling.", "The remaining notes are on the crystal's structure and ground state.", "The magnetic orders were compared without spin–orbit coupling, which is strong on Os, and can change which is lowest.", "r²SCAN can choose the wrong magnetic order, or give one to a crystal that really has none."], "caution": "The crystal's structure or ground state is in some doubt; see the notes after the results.", "structure": {"cell": {"a": 5.989, "c": 4.738}, "sites": [["Rb", "2d", "1/3", "2/3", 0.2915], ["Os", "1a", 0, 0, 0], ["F", "6i", 0.1582, 0.8418, 0.7767]], "relaxed_in": "r²SCAN", "starting_structure": "a calculated one, made by putting other elements into a structure from the Materials Project or the Crystallography Open Database and relaxing it with the learned potential PET-OMat"}, "values": {"is_altermagnet": false, "largest_spin_moment_within_a_sphere_μB": 0.99}, "ground_state": {"method": "r²SCAN", "program": "dft", "energy_above_hull_meV_per_atom": 0, "magnetic_order": "antiferromagnetic"}, "notes_on_the_results": {"notes": ["In the calculated order, spins are opposed in all of the Os–Os pairs at 4.74 Å and in 2/3 at 5.99 Å. The real crystal's pattern can be another.", "It isn't an altermagnet, since a translation takes one spin's atoms to the other's, which makes the two spins' bands the same at every k-point. None of the orders that were searched is one.", "The remaining notes are on the crystal's structure and ground state.", "In its magnetic order, a distortion strains the crystal by up to 2.1% and shifts atoms by up to 0.09 Å, which is averaged out in the structure that is given.", "Without a U, the gap in r²SCAN of a compound with moments on an open d shell can be several times too narrow.", "By the formula's charges, its Os has four 5d electrons, and in an octahedron spin–orbit coupling usually leaves such an ion with no moment (J = 0). So the real crystal may well have no moments on Os, and no order of them. In our tests K₂OsBr₆ and Ba₂YIrO₆ kept their moments even with the coupling, though both are really non-magnetic (Warzanowski et al., doi:10.1103/PhysRevB.108.125120, 2023; and Hammerath et al., arXiv:1707.06027, 2017)."]}}